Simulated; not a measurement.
{"step": "CH2NH* → CH2N* + H*", "face": "CoSi₂(111)", "about": "Part of a network of reactions for the thermal atomic layer deposition of CoSi2 on itself. The slab was cut from the crystal at rev-vdW-DF2's lattice (a = 5.349 Å), and is 10.7 Å thick, with its lowest 50% of atoms held and Si outermost. In rev-vdW-DF2 it had the lowest surface energy of 18 endings of 9 low-index faces that aren't polar, each in its smallest cell, at chemical potentials midway between those of the film's equilibria with its two neighbouring solids. In rev-vdW-DF2's tests of this slab with Cl, CO and an adatom, a finer k-mesh than the energies' moved an energy of adsorption by up to 0.02 eV (1.6%), a wider cell (where the site was the same) by 0.01 eV (1.2%), and more held layers by 0.09 eV (7.5%), where the percentages are of those energies' mean size.", "method": "Plane-wave PAW DFT in our DFT code. rev-vdW-DF2 made the structures and vibrations, from starts that learned potentials proposed, and r²SCAN+rVV10, optB88-vdW and RPBE are single points on those structures. optB88-vdW is close kin to rev-vdW-DF2, so their agreement shows little, and RPBE has no dispersion, so it binds large fragments too weakly. A star marks what is adsorbed. Each fragment is alone in its cell on a clean face, where a film that grows is crowded and rough. Energies are electronic, with no zero-point energy unless they say so. The slab is Co36Si72, with its lowest 54 atoms held, in a cell of 1.12 nm² by 27.5 Å, with a dipole correction. Its k-mesh is 2×2 shifted for structures and 3×3 shifted for energies, which are extrapolated from a Gaussian smearing of 0.2 eV. Each energy had a search for lower electronic states. rev-vdW-DF2's also tested for a magnet, and the other methods have spin only where it found one. Wavenumbers are with the slab held still, so by the reduced mass the stretch of a bond to one of its atoms is too low, by up to about half where that atom is much the lighter. Reactants and products are each at their lowest found, and apart, from runs that aren't among those timed here. Free molecules and solids were relaxed in rev-vdW-DF2 too, in cells and meshes of their own, and each method has one cutoff for them and the slab. Atoms count as bonded within 1.22 times the sum of their covalent radii plus 0.1 Å, and hollows of different stacking aren't told apart.", "search": "The learned potential PET-MAD began 18 scans and 40 guesses with the bonds half made, and refined the lowest, which it also tried at 24 other places. Another learned potential climbed from 32 copies of the lowest tops. DFT tried 4 of the lowest paths, and a lower one may exist. Moves between sites and conformers are taken to be faster than the step. One calculator jumped between all these structures, which is the likely cause of any warning on its trajectory's energy.", "known_errors": ["Against 15 barriers of small molecules on Ru, Rh, Ir and NiAl, derived from measurements (three are those of functionals that match molecular beams, one of them RPBE), the mean absolute error was 0.41 eV (46% of the mean size) in rev-vdW-DF2, 0.50 (55%) in r²SCAN+rVV10, 0.35 (39%) in optB88-vdW and 0.16 (18%) in RPBE. On average rev-vdW-DF2 put the 7 from the gas 0.56 eV (77%) too low, the 5 splittings on the surface 0.29 eV (31%) too low and the 3 recombinations 0.28 eV (22%) too high. In rev-vdW-DF2, 29 differences between them of over 0.2 eV (0.87 on average) were 58% off, and 86% had the right sign. So rev-vdW-DF2 missed our pass mark (0.2 eV and 25%, with differences under 50% off and 85% right in sign). RPBE met it. Trends between faces are barely tested. No measured case had a halogen, a precursor or a large ligand, or was on Mo or a silicide.", "A random 162 steps were searched again on PET-MAD alone, about three times as hard and from another seed. In rev-vdW-DF2 its top was over 0.1 eV lower (about 14% of a typical barrier) in 24, and that much higher in 11. Only 10 of the lower ones were converged saddles that lead to the products, and those were at most 0.5 eV lower.", "As a test of the program alone, VASP made r²SCAN+rVV10 single points on the same structures for 1099 steps of smaller fragments without spin. Its barriers differed from our DFT code's by a mean 0.004 eV (0.6% of their mean size), and by at most 0.03."], "outcome": "The top is a saddle that was converged on DFT's forces, with a negative curvature along its mode. DFT relaxations from its two sides gave the structures before and after it. Those could stop at 0.05 eV/Å, so either may be a shelf and no true minimum.", "top_above_the_reactants_eV": {"rev-vdW-DF2": 1.36, "r²SCAN+rVV10": 1.4, "optB88-vdW": 1.43, "RPBE": 1.43, "range": "0.07 eV, 5% of their mean size (0.07 eV without RPBE)"}, "top_above_the_free_molecule_eV": {"rev-vdW-DF2": -0.26, "r²SCAN+rVV10": -0.5, "optB88-vdW": -0.15, "RPBE": 0.55, "range": "1.05 eV, 288% of their mean size (0.35 eV without RPBE)", "signs": "differ, but only by RPBE's"}, "reaction_energy_eV": {"rev-vdW-DF2": 0.15, "r²SCAN+rVV10": 0.13, "optB88-vdW": 0.15, "RPBE": 0.07, "range": "0.08 eV, 64% of their mean size (0.02 eV without RPBE)", "signs": "agree"}, "rates": {"about": "By transition-state theory, at kT/h over the highest in free energy of the top and the two sides, with no tunnelling, diffusion or count of equivalent paths. Where two fragments meet, a constant is per site, and is to be multiplied by both coverages. The adsorbate's atoms vibrate harmonically on a rigid slab, with imaginary modes and those under 50 cm⁻¹ raised to that, which understates the entropy of what is loosely bound.", "°C": [200, 300, 400], "forward": {"rev-vdW-DF2_zero_point_change_to_the_top_eV": -0.2, "rev-vdW-DF2_prefactor_over_the_top_at_300_°C_per_s": "1.1e+13", "log10_rate_constant_per_s": {"rev-vdW-DF2": [0.5, 2.8, 4.4], "r²SCAN+rVV10": [0.1, 2.5, 4.1], "optB88-vdW": [-0.2, 2.2, 3.8], "RPBE": [-0.2, 2.2, 3.9], "range": [0.7, 0.6, 0.6], "range_without_RPBE": [0.7, 0.6, 0.6]}}, "backward": {"rev-vdW-DF2_zero_point_change_to_the_top_eV": -0.05, "rev-vdW-DF2_prefactor_over_the_top_at_300_°C_per_s": "2.9e+12", "log10_rate_constant_per_s": {"rev-vdW-DF2": [0.1, 2.3, 3.8], "r²SCAN+rVV10": [-0.5, 1.8, 3.4], "optB88-vdW": [-0.7, 1.6, 3.3], "RPBE": [-1.6, 0.9, 2.6], "range": [1.7, 1.4, 1.2], "range_without_RPBE": [0.8, 0.7, 0.5]}}, "from_the_gas": {"about": "Of an ideal gas that is trapped at every collision, and then either leaves or takes this step, on 15 sites a nm².", "collisions_per_site_and_s_at_10_Pa": [15000.0, 14000.0, 13000.0], "log10_chance_per_collision": {"rev-vdW-DF2": [-1.0, -1.6, -1.9], "r²SCAN+rVV10": [0.0, -0.1, -0.4], "optB88-vdW": [-2.2, -2.6, -2.8], "RPBE": [-9.6, -8.6, -8.0], "range": [9.6, 8.5, 7.6], "range_without_RPBE": [2.2, 2.5, 2.4]}}}, "in_rev-vdW-DF2": {"apart": {"CH2NH*": "C to 1 Si; N to 1 Co and 1 Si", "CH2N*": "N to 1 Co and 1 Si", "H*": "H to 1 Co and 1 Si"}, "along_the_path": {"before": {"eV_against_the_top_on_the_structures_mesh": -1.28, "parting_N4–H5_Å": 1.03, "bonded": "C to 1 Co and 1 Si; N to 1 Co and 1 Si"}, "top": {"eV_against_the_top_on_the_structures_mesh": 0.0, "parting_N4–H5_Å": 1.57, "bonded": "C to 1 Co and 1 Si; N to 1 Co and 1 Si; H to 1 Si"}, "after": {"eV_against_the_top_on_the_structures_mesh": -0.67, "parting_N4–H5_Å": 2.8, "bonded": "C to 1 Co and 1 Si; N to 1 Co and 1 Si; H to 1 Si"}}, "at_the_top": {"bonds_to_the_slab_Å": {"C1–Co(s)": [2.13], "C1–Si(s)": [2.36], "N4–Si(s)": [1.79], "N4–Co(s)": [1.97], "H5–Si(s)": [1.67]}, "own_bonds_Å": {"C1–H2": 1.1, "C1–H3": 1.1, "C1–N4": 1.38}, "bader_charge_e": -1.22, "bader_charges_e": {"C1": 0.17, "H2": 0.06, "H3": 0.06, "N4": -1.35, "H5": -0.16}, "work_function_eV": {"clean": 5.15, "with_it": 4.8}, "d_band_centre_of_the_bonded_atoms_when_clean_eV": -1.26, "largest_move_of_a_slab_atom_Å": 0.23, "wavenumbers_cm-1": "1251i 171 244 331 438 514 766 840 960 1126 1183 1245 1409 2927 3013", "structure_Å": "C1 0.00 0.00 1.52; H2 0.60 0.69 2.12; H3 0.08 -1.06 1.80; N4 -1.27 0.45 1.19; H5 -1.09 2.00 1.28; Co(s) -0.30 0.53 -0.52; Si(s) 1.64 -0.56 -0.08; Si(s) -2.38 -0.50 0.16; Si(s) -0.35 2.88 0.07"}}, "notes": ["No barrier was sought between the gas and its adsorbed state."], "run_times": ["a search for a fragment's poses with the learned potential PET-MAD (113 atoms): 260 s on 16 vCPUs (AMD EPYC).", "a search for a step's saddles with the learned potential PET-MAD (113 atoms): 1,803 s on 16 vCPUs (AMD EPYC).", "rev-vdW-DF2 search for a saddle and its ends in our DFT code, with the learned potential PET-MAD choosing the steps, 2 runs (113 atoms): 296 to 942 s each on 16 vCPUs (AMD EPYC).", "rev-vdW-DF2 relaxation of a slab in our DFT code (108 atoms): 32 s on 16 vCPUs (AMD EPYC).", "rev-vdW-DF2 single point on a slab in our DFT code, with a search for lower electronic states, 3 runs (108 to 113 atoms): 19 to 369 s each on 16 vCPUs (AMD EPYC).", "r²SCAN+rVV10 single point on a slab in our DFT code, with a search for lower electronic states, 2 runs (108 to 113 atoms): 115 to 228 s each on 16 vCPUs (AMD EPYC).", "optB88-vdW single point on a slab in our DFT code, with a search for lower electronic states, 2 runs (108 to 113 atoms): 45 to 101 s each on 16 vCPUs (AMD EPYC).", "RPBE single point on a slab in our DFT code, with a search for lower electronic states, 2 runs (108 to 113 atoms): 34 to 40 s each on 16 vCPUs (AMD EPYC).", "searches for saddles and their ends with a learned potential, and not DFT (113 atoms): 28 s on one shared H100.", "rev-vdW-DF2 force constants of an adsorbate by finite differences in our DFT code (113 atoms): 738 s on 16 vCPUs (AMD EPYC)."]}